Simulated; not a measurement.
{"formula": "GaIrSe3", "space_group": "P2_1/m", "property": "band gap", "method": {"name": "HSE06, without phonons or spin–orbit coupling, but for the values that name the coupling", "program": "dft", "known_error": "In our tests on nine compounds of Pd, Pt or Ir without moments, none an oxide, fluoride or chloride, HSE06 missed the measured gap by 0.3 eV on average, either way."}, "notes": ["In our tests on eight semiconductors of Ru or Ir, HSE06's gaps were 0.3 eV wider than measured on average, and r²SCAN's were the nearer in six.", "The change that spin–orbit coupling makes to the gap is from HSE06 made self-consistent with it.", "Coordinates of k are in the reciprocal axes of the conventional cell."], "caution": "The crystal's structure or ground state is in some doubt; see the notes after the results.", "structure": {"cell": {"a": 6.401, "b": 3.769, "c": 9.602, "beta": 97.42}, "sites": [["Ga", "2e", 0.026, 0.25, 0.2502], ["Ir", "2e", 0.4542, 0.25, 0.8289], ["Se", "2e", 0.1433, 0.25, 0.6485], ["Se", "2e", 0.3968, 0.25, 0.2991], ["Se", "2e", 0.7102, 0.25, 0.0528]], "relaxed_in": "r²SCAN+rVV10", "starting_structure": "a calculated one from the Alexandria database"}, "values": {"band_gap_eV": 1.55, "gap_type": "indirect", "valence_top_at": "zone-boundary point k = (0.5, 0, −0.5)", "conduction_bottom_at": "Γ", "least_direct_gap_eV": 1.72, "least_direct_gap_at": "Γ", "band_gap_with_spin_orbit_eV": 1.53, "least_direct_gap_with_spin_orbit_eV": 1.64}, "ground_state": {"method": "r²SCAN+rVV10", "program": "dft", "energy_above_hull_meV_per_atom": 88, "band_gap_eV": 0.9, "band_gap_with_spin_orbit_eV": 0.88, "magnetic_order": "none"}, "notes_on_the_results": {"notes": ["The remaining notes are on the crystal's structure and ground state.", "Another structure of this formula, one built by analogy with a form of GaRhSe₃, in space group Pnma, lies 64 meV per atom below the crystal."]}, "run_times": {"this_property": ["HSE06 single point with band energies, 2 runs (10 atoms): 10 s (18 k-points, bands at 2 k-points) and 19 s (72 k-points, bands at 9 k-points) on 16 vCPUs (AMD EPYC).", "HSE06+SOC single point with band energies (10 atoms, 18 k-points, bands at 2 k-points): 87 s on 16 vCPUs (AMD EPYC).", "Together these used 31 vCPU-minutes."]}}